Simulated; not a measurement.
{"formula": "ZnPdF6", "space_group": "R-3", "property": "phonon spectrum", "method": {"name": "harmonic phonons by finite displacements in r²SCAN", "program": "The DFT code for the forces and phonopy 4.13 for the interpolation, with our own scripts for the force constants and sums", "known_error": "In our tests of r²SCAN on insulators without moments, the highest optical frequency at Γ, without any longitudinal shift, was typically 1.3% from the measured one (91 crystals) and the entropy at 298 K 1.2% (62), with nine in ten within about 6 and 4%, but one soft polar mode was 30% too low."}, "notes": ["The force constants are from frozen waves at 4 distinct wavevectors, on a superlattice that is at least 9 Å across.", "The LO–TO splitting is from Born charges and ε∞ found by perturbation theory with r²SCAN.", "The optical frequencies at Γ are without the shift of the longitudinal modes.", "On a superlattice under 10 Å across the displacements may be off by 5% or more, since it has few of the long waves on which they rest.", "The sums over the modes are given whether or not the crystal survives to each temperature, and leave out anharmonicity and thermal expansion.", "An instability between the calculated wavevectors could be missed, as could a weak one to a uniform strain.", "The Debye temperature is that of a Debye spectrum with the same mean frequency, and can lie far from the usual one, which rests on the sound waves.", "The dispersion's lines are in the reciprocal axes of the conventional cell, and run from Γ up to the wave that doubles the primitive cell. A point with * is interpolated, which is least sure for the lowest branches, and can make a real mode imaginary. At ζ = 0 the longitudinal modes have their shift for that direction. On a superlattice under 10 Å across, a low mode with * can be off by half or more, as one was in our test of HfVGe.", "Wavevectors q are in the reciprocal axes of the conventional cell.", "The remaining notes are on the crystal's structure and ground state.", "In our tests on compounds of Rh, Ir, Pd, Pt or Au with oxygen or a halogen, the gap in r²SCAN was typically 30 to 50% narrower than HSE06's, which may itself be too wide."], "structure": {"cell": {"a": 4.954, "c": 13.646}, "sites": [["Zn", "3a", 0, 0, 0], ["Pd", "3b", 0, 0, 0.5], ["F", "18f", 0.0102, 0.3594, 0.2485]], "relaxed_in": "r²SCAN", "starting_structure": "a measured one from the Crystallography Open Database"}, "values": {"has_imaginary_modes": false, "highest_frequency_cm-1": 654, "optical_frequencies_at_gamma_cm-1": [144, 144, 177, 178, 178, 223, 223, 226, 253, 269, 270, 270, 335, 350, 350, 538, 538, 575, 575, 577, 582], "highest_longitudinal_frequency_at_gamma_cm-1": 646, "frequencies_at_zone_boundary_cm-1": {"q = (0, 1/2, 1)": [70, 72, 102, 123, 134, 173, 176, 178, 185, 221, 240, 251, 265, 276, 280, 326, 346, 353, 538, 556, 577, 583, 584, 596], "q = (1/2, 0, 1/2)": [100, 103, 108, 112, 115, 140, 152, 181, 220, 221, 248, 273, 273, 288, 297, 310, 317, 344, 553, 558, 558, 562, 577, 643], "q = (0, 0, 3/2)": [101, 101, 105, 105, 138, 148, 166, 166, 217, 235, 235, 263, 294, 294, 302, 314, 314, 322, 552, 552, 562, 562, 575, 654]}, "dispersion_cm-1": {"(ζ, 0, 0)": {"ζ = 0": [0, 0, 0, 144, 144, 177, 178, 200, 223, 226, 228, 253, 269, 270, 270, 335, 350, 360, 538, 538, 575, 577, 582, 642], "ζ = 3/8*": [65, 78, 107, 118, 127, 150, 172, 180, 211, 225, 250, 253, 271, 285, 298, 306, 339, 345, 544, 555, 561, 572, 584, 636], "ζ = 3/4*": [69, 101, 109, 116, 132, 147, 165, 185, 209, 225, 243, 259, 274, 289, 300, 312, 317, 348, 541, 552, 558, 574, 588, 636], "ζ = 9/8*": [67, 82, 113, 120, 127, 161, 171, 172, 218, 230, 237, 263, 278, 279, 295, 316, 333, 335, 541, 554, 563, 573, 578, 646], "ζ = 3/2": [70, 72, 102, 123, 134, 173, 176, 178, 185, 221, 240, 251, 265, 276, 280, 326, 346, 353, 538, 556, 577, 583, 584, 596]}, "(ζ, ζ, 0)": {"ζ = 0": [0, 0, 0, 144, 144, 177, 178, 200, 223, 226, 228, 253, 269, 270, 270, 335, 350, 360, 538, 538, 575, 577, 582, 642], "ζ = 1/6*": [42, 70, 84, 123, 136, 164, 179, 182, 209, 225, 245, 254, 265, 283, 292, 317, 340, 350, 542, 549, 565, 572, 588, 637], "ζ = 1/4*": [63, 102, 107, 114, 129, 139, 171, 181, 207, 231, 245, 253, 272, 289, 299, 305, 332, 348, 544, 554, 559, 570, 589, 632], "ζ = 1/3*": [81, 94, 101, 127, 128, 140, 167, 180, 201, 236, 243, 249, 274, 284, 289, 310, 337, 346, 544, 550, 566, 569, 592, 621], "ζ = 1/2": [70, 72, 102, 123, 134, 173, 176, 178, 185, 221, 240, 251, 265, 276, 280, 326, 346, 353, 538, 556, 577, 583, 584, 596]}, "(0, 0, ζ)": {"ζ = 0": [0, 0, 0, 144, 144, 178, 178, 211, 223, 223, 226, 253, 270, 270, 271, 342, 350, 350, 538, 538, 575, 575, 582, 646], "ζ = 3/8*": [30, 30, 43, 140, 140, 177, 177, 198, 225, 225, 233, 257, 271, 273, 273, 340, 346, 346, 539, 539, 574, 574, 581, 648], "ζ = 3/4*": [59, 59, 83, 130, 130, 173, 173, 180, 229, 229, 230, 264, 277, 279, 279, 335, 335, 336, 543, 543, 571, 571, 578, 651], "ζ = 9/8*": [83, 83, 116, 118, 118, 163, 168, 168, 221, 233, 233, 264, 288, 288, 292, 322, 322, 328, 548, 548, 566, 566, 576, 653], "ζ = 3/2": [101, 101, 105, 105, 138, 148, 166, 166, 217, 235, 235, 263, 294, 294, 302, 314, 314, 322, 552, 552, 562, 562, 575, 654]}}, "density_of_states": {"bin_width_cm-1": 40, "percent_of_modes": [0, 4, 9, 10, 10, 8, 13, 10, 9, 0, 0, 0, 0, 9, 12, 3, 1]}, "mean_frequency_cm-1": 301, "mean_frequency_by_element_cm-1": {"Zn": 186, "Pd": 279, "F": 324}, "debye_temperature_of_the_mean_frequency_K": 578, "widest_gap_cm-1": 178, "branch_groups": [{"branches": 18, "range_cm-1": [0, 360], "kinetic_energy_percent": {"F": 71, "Zn": 17, "Pd": 12}}, {"branches": 6, "range_cm-1": [538, 654], "kinetic_energy_percent": {"F": 86, "Pd": 14}}], "zero_point_energy_meV_per_atom": 56.0, "vibrational_free_energy_meV_per_atom": {"50 K": 56, "100 K": 54, "200 K": 43, "298 K": 23, "600 K": -75, "1000 K": -262}, "vibrational_entropy_J_per_K_mol_atoms": {"50 K": 1.6, "100 K": 6.1, "200 K": 15.4, "298 K": 22.9, "600 K": 38.5, "1000 K": 50.8}, "isochoric_heat_capacity_J_per_K_mol_atoms": {"50 K": 3.6, "100 K": 9.7, "200 K": 17.0, "298 K": 20.4, "600 K": 23.6, "1000 K": 24.4}, "isochoric_specific_heat_at_298_K_J_per_g_K": 0.571, "mean_on_site_force_constant_N_per_m": {"Zn": 165, "Pd": 753, "F": 151}, "rms_displacement_along_one_axis_at_298_K_Å": {"Zn": 0.089, "Pd": 0.076, "F": 0.11}, "rms_displacement_along_one_axis_at_0_K_Å": {"Zn": 0.043, "Pd": 0.033, "F": 0.062}, "rms_displacement_by_axis_at_298_K_Å": {"Zn": {"c": 0.086, "perpendicular to c": 0.091}, "Pd": {"c": 0.073, "perpendicular to c": 0.078}, "F": {"c": 0.113, "perpendicular to c": 0.108}}}, "ground_state": {"method": "r²SCAN", "program": "dft", "energy_above_hull_meV_per_atom": 0, "magnetic_order": "none"}, "notes_on_the_results": {"notes": ["The zone's boundary is listed only where a wave doubles the cell. The softest mode there has 39% of its kinetic energy on Pd, 33% on F and 28% on Zn, and moves the atoms mostly perpendicular to c."]}, "run_times": {"this_property": ["r²SCAN single point, 11 runs (8 atoms, 288 k-points): 16 to 31 s each on 4 vCPUs (AMD EPYC), summing to 3.7 min.", "r²SCAN single point, 32 runs (16 atoms, 144 k-points): 8 to 21 s each on 16 vCPUs (AMD EPYC), summing to 6.0 min.", "r²SCAN DFPT permittivity and Born charges with their ground state (8 atoms, 196 k-points, further k-points of its own for the field's response): 8 s on 16 vCPUs (AMD EPYC).", "phonopy, phonon spectrum and thermal properties from given force constants (8 atoms): 3 s on 4 vCPUs (Intel Xeon).", "phonopy, phonon density of states from given force constants (8 atoms): 2 s on 4 vCPUs (Intel Xeon).", "phonopy, phonon dispersion from given force constants (8 atoms): 1 s on 4 vCPUs (Intel Xeon).", "Together these used 1.9 vCPU-hours."]}}